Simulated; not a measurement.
{"formula": "AlAs", "space_group": "F-43m", "property": "sound speeds, the Debye temperature, and rough estimates of the thermal conductivity", "method": {"name": "Christoffel's equation for sound, starting from the crystal as relaxed in BEEF-vdW", "program": "VASP 6.6.1", "run_in": "BEEF-vdW", "by_quantity": ["Debye temperature, longitudinal speed of sound, transverse speed of sound: BEEF-vdW, from the elastic constants"], "in_general": "The elastic constants, from strained cells in the ground state's own method, give the speeds and the Debye temperature. Cahill's model gives the conductivity of a glass, and Slack's formula a rough one for the crystal, with no scattering calculated and the anharmonicity guessed from Poisson's ratio. In our test on 51 measured crystals, with r²SCAN's elastic constants, Slack's was typically off by a factor of 2.6, either way. The ground state's own program gives the stresses. Our own scripts fit the elastic constants to them, and apply the published formulas."}, "values": {"longitudinal_sound_speed_of_a_polycrystal_in_km/s": 5.82, "shear_sound_speed_of_a_polycrystal_in_km/s": 3.39, "Debye_mean_of_the_sound_speeds_in_km/s": 3.73, "highest_sound_speed_in_any_direction_in_km/s": 6.18, "lowest_sound_speed_in_any_direction_in_km/s": 2.82, "acoustic_impedance_of_a_polycrystal_in_MRayl": 20.8, "Debye_temperature_from_the_elastic_constants_in_K": 387, "least_lattice_thermal_conductivity_at_300_K_by_Cahill's_model_in_W/(m_K)": 0.77, "lattice_thermal_conductivity_at_300_K_by_Slack's_formula_in_W/(m_K)": 26.5}, "structure": {"cell": {"a": 5.741}, "sites": [["Al", "4a", 0, 0, 0], ["As", "4c", 0.25, 0.25, 0.25]], "relaxed_in": "BEEF-vdW", "starting_structure": "a measured one from the Crystallography Open Database"}, "notes_on_the_results": {"notes": ["Sound, from the elastic constants by VASP's BEEF-vdW: in a polycrystal 5.82 km/s lengthwise and 3.39 in shear, from a bulk modulus of 66.4 GPa, a shear modulus of 41.1 GPa and a density of 3.58 g/cm³. Its acoustic impedance is 20.8 MRayl.", "The three waves' speeds in km/s are 5.40, 3.84 and 3.84 along a. Over all directions they range from 2.82 to 6.18.", "Debye temperature: 387 K, from a mean speed of 3.73 km/s, which is over the single crystal's directions and weights the slowest waves most.", "Cahill's model gives 0.77 W/(m K) at 300 K for the conductivity that its lattice would have as a glass, which is roughly the least that it could have.", "Slack's formula gives 27 W/(m K) at 300 K, for 2 atoms in the primitive cell and a Grüneisen parameter of 1.47, which is only guessed from Poisson's ratio, 0.24. No scattering of phonons was calculated."]}, "run_times": {"this_calculation": ["The learned potential PET-OMat, finite-difference Hessian to precondition DFT's relaxation, 2 runs (2 atoms): 8 to 9 s each on 4 vCPUs (AMD EPYC).", "VASP, BEEF-vdW relaxation in a fixed cell for the elastic constants, 2 runs (2 atoms, 7×7×7 k-mesh, 2 steps): 32 to 49 s each on 16 vCPUs.", "Together these used 23 vCPU-minutes."]}}